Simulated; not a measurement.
{"formula": "LaSb2O6", "space_group": "P-31m", "property": "electric field gradients and quadrupole couplings", "method": {"name": "r²SCAN", "program": "dft", "known_error": "In our tests on 74 crystals, 83 quadrupole couplings of various elements lay typically 10% from the measured ones, and within 25% four times in five, though small ones can be far off."}, "notes": ["The gradients are for atoms at rest. Vzz is the tensor's principal value of largest size. A coupling is the size of eQVzz/h, for the isotope's tabulated quadrupole moment Q (Stone, IAEA, INDC(NDS)-0833, 2021).", "Spin–orbit coupling is left out, which can move the gradients at and beside Sb. In our tests it moved some heavy elements' by next to nothing, and Bi's in Bi₂Se₃ by over half."], "caution": "Some of these results are doubtful; see the notes after them.", "values": {"sites": {"La": {"Vzz_1e21_V_per_m2": -5.04, "asymmetry": 0.0, "isotope": "139La", "quadrupole_coupling_size_MHz": 25.1, "highest_NQR_line_MHz": 5.38}, "Sb": {"Vzz_1e21_V_per_m2": 4.56, "asymmetry": 0.0, "Vzz_axis": "along c", "isotope": "121Sb", "quadrupole_coupling_size_MHz": 59.9, "highest_NQR_line_MHz": 18.0}, "O": {"Vzz_1e21_V_per_m2": 8.97, "asymmetry": 0.75, "isotope": "17O", "quadrupole_coupling_size_MHz": 5.55, "highest_NQR_line_MHz": 1.53}}}, "structure": {"cell": {"a": 5.469, "c": 5.147}, "sites": [["La", "1a", 0, 0, 0], ["Sb", "2d", "1/3", "2/3", 0.5], ["O", "6k", 0.3684, 0, 0.285]], "relaxed_in": "r²SCAN", "starting_structure": "a calculated one from the Open Quantum Materials Database"}, "ground_state": {"method": "r²SCAN", "program": "dft", "energy_above_hull_meV_per_atom": 153, "magnetic_order": "none"}, "notes_on_the_results": {"notes": ["By Löwdin's projections, Sb's p orbital along the axis of Vzz holds 0.57 electrons, and the two across it 0.59 each on average. These counts move charge from anions to cations, so they compare only between sites with like neighbours, and to about 0.03 electron. In our tests an imbalance of under 0.2 electron followed the gradient poorly.", "At La and O, a coarser mesh of k-points may change the gradient by up to a quarter, or by 0.04 × 10²¹ V/m² where it is small.", "The remaining notes are on the crystal's structure and ground state.", "By the formula's charges, its Sb has a partly filled s shell, so in the real crystal those ions may split into two valences and open a gap. In our tests BaBiO₃, SrBiO₃ and BiO₂ were metals with one Bi site, but had gaps in lower forms with two."]}, "run_times": {"this_property": ["r²SCAN single point with electric field gradients, 2 runs (9 atoms): 18 s (1,872 k-points) and 22 s (3,600 k-points) on 16 vCPUs (Intel Xeon).", "r²SCAN single point (9 atoms, 768 k-points): 23 s on 4 vCPUs (Intel Xeon).", "Together these used 12 vCPU-minutes."]}}